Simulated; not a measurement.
{"formula": "Zr4AuInC2", "space_group": "P-6m2", "property": "magnetic moments under pressure", "method": {"name": "r²SCAN, from cells of slightly less and more volume with the shape and atoms relaxed, at 0 K", "program": "dft", "known_error": "In our tests of r²SCAN on three strongly magnetic metals, the net moment's fall with pressure was within 12% of the measured one in two of them, but three times too small in YFe₂, and in 29 crystals whose d ln m/d ln V was 1 or more, another meta-GGA found no magnetic order in half, and typically differed by a factor of two in the rest."}, "notes": ["The values leave out spin–orbit coupling."], "caution": "Some of these results are doubtful; see the notes after them.", "structure": {"cell": {"a": 3.35, "c": 14.584}, "sites": [["Zr", "2g", 0, 0, 0.3274], ["Zr", "2h", "1/3", "2/3", 0.1541], ["Au", "1a", 0, 0, 0], ["In", "1d", "1/3", "2/3", 0.5], ["C", "2i", "2/3", "1/3", 0.2426]], "relaxed_in": "r²SCAN", "starting_structure": "a calculated one from the Open Quantum Materials Database"}, "values": {"log_moment_slope_with_log_volume": null, "hydrostatic_bulk_modulus_GPa": 136}, "ground_state": {"method": "r²SCAN", "program": "dft", "energy_above_hull_meV_per_atom": 51, "magnetic_order": "ferromagnetic", "kind_of_order_is_decided_in_this_method": false}, "notes_on_the_results": {"notes": ["With 2% less and more volume (steps of 0.02 in ln V), and the shape and atoms relaxed, in the same magnetic order, the pressure changes by +2.83 and −2.60 GPa, which is a bulk modulus of 136 GPa. Each 1% of volume changes a by 0.33% and c by 0.35%.", "The integral of the spin density's size, which is 0.09 μB per atom, changes by −11.76% when squeezed and by +6.71% when stretched. Those make no single slope, as where the spin state changes. The squeezed side alone gives a d ln m/d ln V of 5.88 and the stretched side 3.35, and neither counts as a result.", "The remaining notes are on the crystal's structure and ground state.", "The magnetic order is undecided, since the lowest states are too close to rank with confidence. DFT often gives a metal weak moments that the real one lacks, so this one's may not be real."]}, "run_times": {"this_property": ["r²SCAN relaxation in a fixed cell, 5 runs (8 atoms, 900 k-points, spin-polarised): from 23 s (2 steps) to 35 s (4 steps) on 16 vCPUs, summing to 2.3 min."]}}